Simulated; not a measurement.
{"property": "XPS core-level shifts at a defect", "host": "β-Ga₂O₃", "formula": "Ga2O3", "space_group": "C2/m", "defect": "Al on a site of Ga next to an interstitial Ga", "symbol": "Al_Ga–Ga_i(+3)", "charge": 3, "series": ["Core-level shifts of Al in β-Ga₂O₃", "Core-level shifts of the host's atoms around a guest on a site of Ga next to an interstitial Ga in β-Ga₂O₃"], "method": "Every value is calculated by DFT, and not measured, in the plane-wave PAW program VASP 6.6.1. The cell has 170 sites, on a lattice from r²SCAN in our DFT code, with one mean-value k-point, a cutoff of 410 eV, a finer grid for the density than usual and the PAW files Al_GW, Ga_d_GW and O. The start is the lowest state of this charge in an earlier search of many sites, shapes and spins, in r²SCAN and HSE06. Its relaxation is in the meta-GGA r²SCAN, as a closed shell. That state's bonds, charges and core levels are used to choose at most three atoms, within 5.5 Å of the defect. On that structure, r²SCAN, the screened hybrid HSE06 and the GGA PBEsol give each one's binding energy as the difference of two total energies (ΔSCF), without and with a whole core hole. Its electron leaves the cell, the valence electrons relax, and the atoms and the other core electrons are held. The hole has no spin, and there is no spin–orbit coupling. Such an energy holds a constant of the PAW file, so only its shift is given, from a reference in the same supercell. Our own code aligns each cell with the perfect one by its far atoms' core levels, and takes out the potential of a charged defect's images, as Kumagai and Oba's point charges (Phys. Rev. B 89, 195205) in the crystal's calculated static permittivity. Bader charges are from critic2, with the smooth valence density summed in the whole density's basins, so they can differ from all-electron ones. The warm-ups start from neutral atoms' density, which in a charged cell draws a harmless warning from VASP's mixer (BRMIX).", "definitions": "A positive shift is to a higher binding energy. It's that between two peaks of one sample, with one Fermi level, in the limit of few defects. A defect that moves the Fermi level also moves all the peaks together, which isn't counted. A charged defect's own potential is counted, with no screening by free carriers or by a nearby defect of the other sign. The initial-state part is from the Kohn–Sham core level in the ground state, and the screening part is the rest, which is negative where the electrons screen the hole better than at the reference. The final state is the one that an SCF with a closed shell reached, and there are no satellites, widths or intensities. Few atoms lie beside a dilute defect, so a shift doesn't show that its peak could be seen. A small v is a vacancy.", "lab_check": "This method missed its lab check, whose mark was a mean miss of 25%. On 36 shifts of a host's atom with one or two known bonds changed, r²SCAN's mean miss was 0.63 eV, or 56% of the measured shifts' mean size (59% in HSE06 and 52% in PBEsol). Of the 34 that were measured at 0.3 eV or more, it gave 33 the right sign and 1 almost no shift, but it gave the smaller shift of Si–H in silicon the wrong sign. All are lines of O, C, Si, Ge or As, so no metal's line was checked, and none was measured at a lone defect in a bulk crystal. They are of the same bond at a surface, at an interface or in a film, where its strain, screening and charge differ. Our shift was too large in 13 of the 14 where our defect was charged (mostly O–H), and too small in 15 of the 22 where it was neutral. On 6 shifts between two forms of a guest, mostly in heavily doped or implanted samples, r²SCAN's mean miss was 2.55 eV (89%), with every sign right. Most of that miss is from two shifts in SiO₂ between forms of opposite charge, which it made about 2.5 times too large.", "known_error": "In our tests in r²SCAN, a cell about twice as large moved 35 shifts at 16 charged defects by a mean 0.02 eV (1.5% of their mean size) and at most 0.08, and 12 shifts at 6 neutral ones by a mean 0.04 eV (6%) and at most 0.15, at a deep defect in silicon. A cutoff of 600 eV with harder PAW files for the light elements moved 20 shifts by a mean 0.01 eV (0.7%). Like atoms' core levels in the perfect cells differ by up to 0.04 eV, and mostly by under 0.01, so a shift of under 0.1 eV means little. Searching 61 defects again, with three times the random moves, found a lower state at 7 of their 183 stable charges (4%).", "notes": ["In our tests on a few gas molecules, the frozen core of this PAW file for Al put two Al 2p shifts a mean 0.15 eV (12%) off all-electron ΔSCF's in PySCF."], "lines": [{"line": "Al 2p", "atom": "Al2", "which": "the defect's own Al", "neighbours_in_r²SCAN": "6 O at 1.79 to 2.14 Å and 1 Ga at 2.49 Å", "Bader_charge_in_r²SCAN_e": 2.51, "against": "the line of Al_Ga(0) in the same crystal", "shift_eV": {"r²SCAN": 1.09, "HSE06": 1.12, "PBEsol": 1.04}, "agreement_between_methods": "The three methods agree on the sign. They span 0.08 eV, or 7% of their mean size.", "parts_in_r²SCAN_eV": {"initial_state": 1.14, "screening": -0.05}, "alignment_and_images_included_in_r²SCAN_eV": 0.95, "reference_sites_in_r²SCAN": [{"neighbours": "6 O at 1.88 to 2.00 Å", "Bader_charge_e": 2.53}]}, {"line": "Ga 2p", "atom": "Ga1", "which": "part of the defect itself, on no site of Ga's own or sharing one", "neighbours_in_r²SCAN": "4 O at 1.75 to 1.92 Å and 1 Ga at 2.61 Å", "Bader_charge_in_r²SCAN_e": 1.86, "against": "the mean line of Ga's sites in the perfect crystal", "shift_eV": {"r²SCAN": 1.77, "HSE06": 1.79, "PBEsol": 1.7}, "agreement_between_methods": "The three methods agree on the sign. They span 0.09 eV, or 5% of their mean size.", "parts_in_r²SCAN_eV": {"initial_state": 1.91, "screening": -0.14}, "alignment_and_images_included_in_r²SCAN_eV": 0.94, "reference_sites_in_r²SCAN": [{"share": 0.5, "neighbours": "4 O at 1.84 to 1.87 Å", "Bader_charge_e": 1.91, "shift_from_the_mean_eV": 0.04}, {"share": 0.5, "neighbours": "6 O at 1.94 to 2.08 Å", "Bader_charge_e": 2.0, "shift_from_the_mean_eV": -0.04}]}, {"line": "O 1s", "atom": "O3", "which": "the O whose bonds the defect changes most, or one of several such, which is on or near a site of its own, 1.7 Å from the nearest part of the defect", "neighbours_in_r²SCAN": "1 Al at 1.84 Å and 3 Ga at 1.85 to 2.16 Å", "Bader_charge_in_r²SCAN_e": -1.42, "against": "the line of O on the same kind of site in the perfect crystal", "shift_eV": {"r²SCAN": 1.69, "HSE06": 1.73, "PBEsol": 1.6}, "shift_from_the_mean_line_of_all_its_sites_eV": {"r²SCAN": 1.79, "HSE06": 1.83, "PBEsol": 1.71}, "agreement_between_methods": "The three methods agree on the sign. They span 0.13 eV, or 8% of their mean size.", "parts_in_r²SCAN_eV": {"initial_state": 1.53, "screening": 0.16}, "alignment_and_images_included_in_r²SCAN_eV": 0.95, "reference_sites_in_r²SCAN": [{"is_this_atom's": true, "share": 0.33, "neighbours": "4 Ga at 1.87 to 2.08 Å", "Bader_charge_e": -1.31, "shift_from_the_mean_eV": 0.1}, {"share": 0.33, "neighbours": "3 Ga at 1.84 to 1.94 Å", "Bader_charge_e": -1.3, "shift_from_the_mean_eV": 0.12}, {"share": 0.33, "neighbours": "3 Ga at 1.84 to 1.94 Å", "Bader_charge_e": -1.3, "shift_from_the_mean_eV": -0.22}]}], "structure_in_r²SCAN": {"shape": "One Ga lies between the sites, with 4 O at 1.75 to 1.92 Å and 1 Ga at 2.61 Å. One Al lies between the sites, with 6 O at 1.79 to 2.14 Å and 1 Ga at 2.49 Å. A 4-fold site of Ga is empty, 1.57 Å from the Ga and 1.50 Å from the Al. Those two atoms are 2.87 Å apart. Of the host's other atoms, these have drawn apart: O–Ga from 2.01 to 2.64 Å. The empty site of Ga is of kind 1 of 2, which has 4 O at 1.84 to 1.87 Å in the perfect crystal.", "largest_force_eV_per_Å": 0.02, "triplet_above_the_closed_shell_at_this_structure_and_k_point_eV": 3.47, "nearest_and_most_shifted_atoms": {"columns": "atom, x, y and z (Å from the defect's middle), Bader charge (e), and initial-state shift (eV; Al 2p, Ga 2p and O 1s) from its own site in the perfect crystal, or for one of the defect's own atoms from its reference", "rows": ["Ga1 -1.233 0.010 -0.778 +1.86 +1.91", "Al2 0.980 0.001 1.047 +2.51 +1.14", "O3 -0.856 -0.003 1.036 -1.42 +1.53", "O4 -0.144 0.001 -2.149 -1.26 +1.19", "O5 1.302 1.436 0.035 -1.42 +0.52", "O6 1.298 -1.435 0.034 -1.42 +0.51", "O7 -2.590 1.356 -0.825 -1.30 +2.07", "O8 -2.589 -1.348 -0.805 -1.30 +2.13", "O9 2.814 -0.004 1.701 -1.41 +1.05", "O10 0.752 1.342 2.674 -1.37 +1.44", "O11 0.757 -1.371 2.677 -1.36 +1.44", "Ga12 1.923 -0.016 3.353 +1.87 +1.56", "Ga13 -3.453 -0.018 0.591 +1.94 +1.98", "Ga14 3.227 -1.569 0.259 +1.99 +0.80", "Ga15 3.236 1.569 0.262 +1.99 +0.81", "Ga16 0.310 -2.963 -0.253 +1.91 +0.77", "O17 -3.180 1.470 1.749 -1.29 +1.52", "O18 -3.181 -1.499 1.766 -1.29 +1.51"]}, "references": {"Al_Ga(0)": "One Al lies on a 6-fold site of Ga, with 6 O at 1.88 to 2.00 Å. The site of Ga that holds Al is of kind 2 of 2, which has 6 O at 1.94 to 2.07 Å in the perfect crystal."}, "primitive_cell_Å": ["0.0000 3.0398 0.0000", "-1.3888 0.0000 5.6410", "6.1283 -1.5199 0.0022"], "supercell_matrix": [[-2, -2, -1], [-4, 1, 0], [1, -1, -2]], "nearest_image_Å": 12.6}, "run_times": ["r²SCAN relaxation in VASP, with core levels and a triplet's single point, 2 runs (170 to 171 atoms): 1,740 to 2,228 s each on 16 vCPUs (AMD EPYC).", "r²SCAN relaxation of the perfect cell in VASP, with core levels (170 atoms): 1,010 s on 16 vCPUs (AMD EPYC).", "r²SCAN single point in VASP, and its Bader charges in critic2, 3 runs (170 to 171 atoms): 614 to 876 s each on 16 vCPUs (AMD EPYC).", "r²SCAN single points without a core hole and with each, in VASP, from a semilocal warm-up, 4 runs (170 to 171 atoms): 685 to 2,272 s each on 16 vCPUs (AMD EPYC).", "HSE06 single point without a core hole, in VASP, from a semilocal warm-up, 3 runs (170 to 171 atoms): 2,395 to 3,545 s each on 16 vCPUs (AMD EPYC).", "HSE06 single point with a core hole, in VASP, from a semilocal warm-up, 9 runs (170 to 171 atoms): 2,048 to 3,797 s each on 16 vCPUs (AMD EPYC, Intel Xeon).", "PBEsol single points without a core hole and with each, in VASP, from a semilocal warm-up, 4 runs (170 to 171 atoms): 481 to 1,182 s each on 16 vCPUs (AMD EPYC).", "PBEsol single point without a core hole, in VASP, from a semilocal warm-up (170 atoms): 371 s on 16 vCPUs (AMD EPYC)."]}